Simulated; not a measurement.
{"material": "amorphous Sn₅₄Al₂₄Zn₂₂ oxide", "nominal_atomic_percent": {"Al": 9.02, "O": 62.41, "Sn": 20.3, "Zn": 8.27}, "how_its_cells_were_made": "The learned potential PET-MAD-S 1.6 cooled 6 melts of about 99 atoms (starting temperature 3500 to 4000 K) at 77 to 88 K/ps, with its pressure corrected to DFT's, to 45% of their starting temperature, and then to 300 K in a few ps. VASP, in r²SCAN+rVV10 without spin, then relaxed each glass's atoms and volume at 0 K. Springs kept the hot anions from pairing. So fast a quench leaves more disorder than a real glass has, and the composition may really crystallise or unmix.", "cell": "Number 5 of 6. One cell's values scatter about the glass's.", "atoms_in_the_cell": {"Al": 8, "O": 61, "Sn": 20, "Zn": 9}, "structure": {"method": "A learned potential's quench, last relaxed in r²SCAN+rVV10 by our DFT code.", "cubic_cell_side_angstrom": 10.659, "positions_angstrom": {"Al": [[7.37, 4.87, 7.7], [5.78, 5.56, 10.54], [10.18, 7.32, 1.17], [6.57, 10.31, 2.64], [10.38, 4.58, 2.49], [0.5, 9.54, 2.35], [2.35, 10.51, 9.59], [3.24, 6.42, 5.4]], "O": [[9.14, 6.15, 4.78], [3.42, 2.93, 2.54], [5.4, 1.53, 6.0], [2.88, 5.91, 3.57], [1.21, 6.37, 8.42], [0.26, 9.67, 4.12], [8.72, 3.71, 3.07], [4.66, 7.38, 4.89], [6.31, 9.99, 0.95], [0.57, 0.17, 6.37], [4.62, 5.49, 1.56], [7.02, 6.12, 6.26], [3.65, 10.16, 0.14], [6.19, 1.01, 8.63], [7.94, 0.49, 3.45], [3.32, 4.64, 5.64], [0.72, 9.89, 10.11], [3.29, 7.15, 10.42], [10.27, 0.29, 1.66], [8.33, 1.72, 0.62], [6.36, 7.19, 0.45], [5.55, 8.74, 8.98], [7.74, 8.09, 7.82], [9.1, 5.6, 7.66], [5.83, 3.76, 3.93], [10.4, 8.44, 7.28], [1.42, 5.0, 1.41], [4.49, 4.72, 9.7], [4.91, 0.11, 3.26], [3.08, 10.08, 5.53], [2.37, 9.03, 8.45], [1.82, 7.4, 5.56], [3.92, 6.6, 7.29], [5.33, 1.83, 1.19], [0.09, 2.92, 1.85], [2.43, 2.23, 5.05], [10.23, 1.55, 4.36], [6.64, 5.99, 8.91], [0.03, 1.9, 9.47], [5.95, 3.93, 7.09], [1.12, 7.96, 1.66], [8.3, 10.04, 9.6], [2.29, 1.56, 0.28], [0.5, 4.37, 4.08], [9.37, 8.64, 2.12], [9.71, 7.36, 10.18], [9.57, 6.08, 2.17], [0.33, 3.4, 7.02], [8.59, 8.69, 5.14], [1.89, 4.01, 9.17], [6.74, 4.26, 0.66], [6.56, 8.76, 3.48], [8.15, 0.5, 6.72], [10.06, 4.36, 10.3], [5.76, 9.24, 6.48], [2.67, 1.0, 8.27], [8.2, 3.36, 5.79], [4.07, 8.11, 2.11], [7.0, 6.13, 3.2], [8.0, 3.36, 8.51], [2.09, 10.62, 2.69]], "Sn": [[5.3, 3.66, 1.99], [7.03, 9.95, 8.04], [7.55, 4.71, 4.47], [9.04, 7.22, 6.5], [4.84, 9.34, 4.69], [2.41, 3.96, 3.97], [3.05, 5.74, 8.94], [8.36, 7.54, 3.42], [7.0, 2.22, 7.13], [4.91, 8.6, 0.28], [9.33, 10.54, 5.18], [0.04, 4.72, 8.45], [1.13, 3.18, 0.17], [2.71, 6.59, 1.67], [5.76, 7.31, 7.41], [9.78, 0.4, 10.36], [1.58, 0.57, 4.56], [9.19, 1.8, 2.52], [3.57, 0.92, 1.68], [1.6, 8.95, 6.66]], "Zn": [[0.52, 8.14, 9.16], [4.77, 3.4, 5.66], [1.02, 1.78, 7.71], [10.13, 3.34, 5.36], [6.56, 0.98, 10.56], [8.3, 3.55, 10.42], [4.01, 0.94, 7.06], [5.27, 6.86, 3.0], [7.86, 7.52, 9.85]]}}, "density": {"method": "The volume that VASP's r²SCAN+rVV10 gave after the learned potential's quench.", "known_error": "It was 4% from the measured density (root mean square) in 45 oxide glasses and dense films.", "g_per_cm3": 5.7}, "thermal_conductivity": {"method": "Calculated by the harmonic theory of Allen and Feldman, in r²SCAN+rVV10 without spin, by our plane-wave PAW DFT code. That relaxed the cell's atoms again at its volume, to 0.003 eV/Å, and found its force constants by perturbation theory, at 500 eV and Γ. They were interpolated to 4×4×4 wavevectors, with the long-ranged forces of the Born charges. A mode's diffusivity sums its couplings to the others by the heat flux, and we gave that sum's delta function a Gaussian's standard deviation of 1.2 meV, which is four spacings of the lower half of the modes. The modes have Bose–Einstein statistics, and the structure is frozen at every temperature. Anharmonicity, the long free paths of sound waves, any electrons' heat and a film's interfaces are left out.", "known_error": "It usually reads low, and it failed its check on films. For about 55 bulk oxide glasses at room temperature, it gave a median 0.8 of the measured value, and 0.65 to 1.1 for eight in ten. About a quarter of those were measured as diffusivities, which we multiplied by our own heat capacities. For 19 oxide and nitride films the median was 0.8 too, but that range was 0.5 to 1.6, and it predicted the changes between one laboratory's films no better than assuming none. In–Zn and In–Ga–Zn oxides read 0.45 to 0.75, and no oxide of Hf or Zr could be checked. Other temperatures are nearly unchecked, and the cold values can be much lower still, as Si₃N₄'s was at 100 K.", "at_300_k_w_per_m_k": 0.752, "along_x_y_and_z_at_300_k_w_per_m_k": [0.741, 0.807, 0.707], "by_temperature_w_per_m_k": {"100 K": 0.403, "150 K": 0.539, "200 K": 0.634, "250 K": 0.703, "300 K": 0.752, "400 K": 0.813, "500 K": 0.847, "600 K": 0.868}}, "dielectric_response": {"method": "Perturbation theory in r²SCAN+rVV10 by our DFT code, on a shifted 2×2×2 mesh, with the ions' part from the harmonic modes at Γ. One soft mode can dominate that part in a cell.", "known_error": "These weren't themselves checked against measurements. In 356 oxide cells both constants were a median 2% above those of a method in VASP, whose static constant erred by about 25% against measured oxides. That one was 1.6 to 1.8 times too high for five of nine films with much La or Zr, and only 0.4 to 0.6 of the four highest measured constants, those of Nb₂O₅, SrTa₂O₆, LaLuO₃ and a bismuth borate.", "electronic_dielectric_constant": 3.87, "static_dielectric_constant": 13.9, "mean_born_charges_e": {"Al": 2.89, "O": -2.0, "Sn": 3.98, "Zn": 2.16}}, "run_times": ["r²SCAN+rVV10 relaxation, perturbation theory with a field and Allen–Feldman sums in our DFT code (98 atoms): 451 s on 16 vCPUs (AMD EPYC)."]}